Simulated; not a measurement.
{"formula": "CaB2O4", "space_group": "P6_3", "property": "spin–orbit splittings at the band edges", "method": {"name": "r²SCAN with spin–orbit coupling", "program": "dft", "known_error": "In our tests on 11 semiconductors with no atom heavier than tellurium, r²SCAN's split-off energies were typically 5% under the measured ones (in Carrier and Wei, arXiv:cond-mat/0403409), while its gaps are usually too narrow, and its spin splittings have had only one test against measurement (Sakano et al., arXiv:1205.3005)."}, "notes": ["The bands, and so the gap, were made self-consistent with spin–orbit coupling, with no atom moved.", "The remaining notes are on the crystal's structure and ground state.", "The gap in r²SCAN is typically 20 to 30% too narrow, by our tests."], "caution": "The crystal's structure or ground state is in some doubt; see the notes after the results.", "values": {"r²SCAN_gap_without_the_coupling_eV": 6.53, "r²SCAN_gap_with_the_coupling_eV": 6.53, "valence_top_at": "Γ", "conduction_bottom_at": "Γ", "valence_spin_splitting_meV": 0, "valence_spin_splitting_coefficient_α_eV_Å": "under 0.05", "conduction_spin_splitting_meV": 0, "conduction_spin_splitting_coefficient_α_eV_Å": "under 0.05"}, "structure": {"cell": {"a": 8.894, "c": 7.308}, "sites": [["Ca", "2a", 0, 0, 0], ["Ca", "6c", 0.0339, 0.5168, 0.4649], ["B", "2b", "1/3", "2/3", 0.1812], ["B", "2b", "1/3", "2/3", 0.7958], ["B", "6c", 0.1565, 0.8297, 0.7818], ["B", "6c", 0.1573, 0.8311, 0.1653], ["O", "2b", "1/3", "2/3", 0.9896], ["O", "6c", 0.0079, 0.8185, 0.2625], ["O", "6c", 0.0109, 0.7075, 0.6643], ["O", "6c", 0.0992, 0.7769, 0.9734], ["O", "6c", 0.1858, 0.4972, 0.7288], ["O", "6c", 0.2093, 0.716, 0.2562]], "relaxed_in": "r²SCAN", "starting_structure": "a calculated one from the Open Quantum Materials Database"}, "ground_state": {"method": "r²SCAN", "program": "dft", "energy_above_hull_meV_per_atom": 29, "magnetic_order": "none"}, "notes_on_the_results": {"notes": ["Without the coupling, neither edge is a threefold level that lies clear of the other bands, so no split-off energy is given.", "Spins at the valence edge: the band's two branches lie within 1 meV of each other. Near Γ they have no splitting that is linear in k, or one with a coefficient under 0.05 eV Å.", "Spins at the conduction edge: the band's two branches lie within 1 meV of each other. Near Γ they have no splitting that is linear in k, or one with a coefficient under 0.05 eV Å.", "The remaining notes are on the crystal's structure and ground state.", "The crystal lies 29 meV per atom above another structure of this formula, a measured one (COD 9009534) in space group Pccn."]}, "run_times": {"this_property": ["r²SCAN+SOC single point with band energies (56 atoms, 36 k-points, with a search for the band edges over many further k-points): 2.6 min on 16 vCPUs (Intel Xeon)."]}}